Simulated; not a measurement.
{"formula": "TiC", "space_group": "Fm-3m", "property": "vacancy", "of": {"defect": "C vacancy", "charge": 0}, "method": {"name": "r²SCAN supercell, relaxed in a fixed cell", "program": "dft", "known_error": "In 25 pure metals the vacancy's energy was 0.3 eV from the measured one on average and up to 1.1 eV off; no alloy or metallic compound was checked, and of magnetic compounds only two oxides, whose O vacancies were 0.3 and 0.9 eV too high."}, "notes": ["It is in a supercell of 72 atoms that repeats every 9.7 Å.", "In the compound the chemical potential of C is at most its element's, and wherever it is lower, the vacancy costs less by as much."], "values": {"formation_energy_with_its_atom_put_in_its_element_eV": 0.71, "the_same_with_no_atom_moved_eV": 1.54, "element_as": "graphite (space group P6_3/mmc)", "change_of_net_moment_muB": 0.0}, "structure": {"cell": {"a": 4.328}, "sites": [["Ti", "4a", 0, 0, 0], ["C", "4b", 0.5, 0.5, 0.5]], "relaxed_in": "r²SCAN", "starting_structure": "a measured one from the Crystallography Open Database"}, "ground_state": {"method": "r²SCAN", "program": "dft", "energy_above_hull_meV_per_atom": 0, "magnetic_order": "none"}, "notes_on_the_results": {"notes": ["Relaxing moves the nearest atoms: 6 Ti by 0.10 Å outwards on average.", "A learned potential (PET-OMat) gave DFT its first guess, and found no other low minimum by pushing the atoms around this vacancy."]}, "run_times": {"this_property": ["The learned potential PET-OMat, relaxations of a supercell with a vacancy (71 atoms, 1 defect position): 21 s on 16 vCPUs (AMD EPYC).", "r²SCAN relaxation in a fixed cell, 2 runs (3×3×3 k-mesh, 4 steps): 79 s (72 atoms) and 2.3 min (71 atoms) on 16 vCPUs (Intel Xeon).", "r²SCAN single point, 4 runs (71 atoms): from 21 s (3×3×3 k-mesh) to 1.7 min (3×3×3 k-mesh, spin-polarised) on 16 vCPUs, summing to 4.5 min.", "r²SCAN single point, 2 runs (2 atoms): 9 s (972 k-points) and 46 s (7,776 k-points) on 4 vCPUs (Intel Xeon).", "Together these used 2.3 vCPU-hours.", "Its runs, timed or not, include those on the perfect crystal, but not any shared ones behind its element's energy."]}}